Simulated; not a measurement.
{"formula": "Ba2ZrGeO6", "space_group": "Fm-3m", "property": "band gap", "method": {"name": "HSE06, without phonons or spin–orbit coupling, but for the values that name the coupling", "program": "dft", "known_error": "In our tests on crystals other than halides to which it gave 4 to 6 eV, HSE06 missed 14 measured band gaps by 0.4 eV on average, nearly always too narrow, and 28 edges of absorption by as much, either way."}, "values": {"band_gap_eV": 5.6, "gap_type": "indirect", "valence_top_at": "Γ", "conduction_bottom_at": "X", "least_direct_gap_eV": 5.65, "least_direct_gap_at": "X", "band_gap_with_spin_orbit_eV": 5.59}, "structure": {"cell": {"a": 8.088}, "sites": [["Ba", "8c", 0.25, 0.25, 0.25], ["Zr", "4a", 0, 0, 0], ["Ge", "4b", 0.5, 0.5, 0.5], ["O", "24e", 0.2607, 0, 0]], "relaxed_in": "r²SCAN", "starting_structure": "a calculated one from the Alexandria database"}, "ground_state": {"method": "r²SCAN", "program": "dft", "energy_above_hull_meV_per_atom": 32, "band_gap_eV": 4.49, "magnetic_order": "none"}, "notes_on_the_results": {"notes": ["The gap with spin–orbit coupling is HSE06's, less the 0.01 eV that the coupling takes from the gap in r²SCAN on this structure."]}, "run_times": {"this_property": ["HSE06 single point (10 atoms, 4×4×4 k-mesh): 8 s on 16 vCPUs (AMD EPYC).", "r²SCAN+SOC single point with band energies (10 atoms, 4×4×4 k-mesh, with a search for the band edges over many further k-points): 7 s on 16 vCPUs (AMD EPYC).", "Together these used 4.0 vCPU-minutes.", "Of these, the runs added for a study of the band edges with spin–orbit coupling (methods run: r²SCAN+SOC) used 1.9 vCPU-minutes.", "A calculation may also rest on runs that weren't added for it."]}}